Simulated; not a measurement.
{"formula": "TiCoGa", "space_group": "P-62m", "property": "electric field gradients and quadrupole couplings", "method": {"name": "r²SCAN", "program": "dft", "known_error": "In our tests on 74 crystals, none a known magnet or with a U, 83 quadrupole couplings lay typically 10% from the measured ones, but small ones can be far off, and in four salts with nearly degenerate d orbitals Fe's Mössbauer splittings were mostly 1.6 to 3 times too large."}, "notes": ["The gradients are for atoms at rest. Vzz is the tensor's principal value of largest size. A coupling is the size of eQVzz/h, for the isotope's tabulated quadrupole moment Q (Stone, IAEA, INDC(NDS)-0833, 2021). A site's number counts its element's sites in the structure's order.", "The remaining notes are on the crystal's structure and ground state.", "r²SCAN puts the magnetic metals Cr, Fe and Co too low in energy beside many of their compounds, so one that has been made can seem unstable, most of all where that element is among its competing phases.", "r²SCAN can give a metal moments that are too large, or that the real one lacks, and can choose the wrong order."], "caution": "Some of these results are doubtful; see the notes after them.", "values": {"sites": {"Ti": {"Vzz_1e21_V_per_m2": 0.79, "asymmetry": 0.62, "isotope": "49Ti", "quadrupole_coupling_size_MHz": 4.73, "highest_NQR_line_MHz": 0.973}, "Co1": {"Vzz_1e21_V_per_m2": 8.98, "asymmetry": 0.0, "isotope": "59Co", "quadrupole_coupling_size_MHz": 91.2, "highest_NQR_line_MHz": 19.5}, "Co2": {"Vzz_1e21_V_per_m2": 6.8, "asymmetry": 0.0, "isotope": "59Co", "quadrupole_coupling_size_MHz": 69.1, "highest_NQR_line_MHz": 14.8}, "Ga": {"Vzz_1e21_V_per_m2": 6.22, "asymmetry": 0.23, "Vzz_axis": "along c", "isotope": "69Ga", "quadrupole_coupling_size_MHz": 25.7, "highest_NQR_line_MHz": 13.0}}}, "structure": {"cell": {"a": 6.871, "c": 2.958}, "sites": [["Ti", "3f", 0.3864, 0, 0], ["Co", "1a", 0, 0, 0], ["Co", "2d", "1/3", "2/3", 0.5], ["Ga", "3g", 0.7199, 0, 0.5]], "relaxed_in": "r²SCAN", "starting_structure": "a calculated one from the Alexandria database"}, "ground_state": {"method": "r²SCAN", "program": "dft", "energy_above_hull_meV_per_atom": 47, "magnetic_order": "ferrimagnetic", "kind_of_order_is_decided_in_this_method": false}, "notes_on_the_results": {"notes": ["By Löwdin's projections, Ga's p orbital along the axis of Vzz holds 0.79 electrons, and the two across it 0.95 each on average. These counts move charge from anions to cations, so they compare only between sites with like neighbours, and to about 0.03 electron. In our tests an imbalance of under 0.2 electron followed the gradient poorly.", "At Ti, Co1 and Co2, a coarser mesh of k-points may change the gradient by up to a quarter, or by 0.04 × 10²¹ V/m² where it is small.", "The gradients are those of the magnetic state, whose order, uneven filling of the orbitals or slight distortion can give a site a gradient or an asymmetry that the structure's symmetry forbids. Where it makes a site's atoms differ, the largest is given. Vzz runs from +6.47 to +6.80 at Co2. An NQR line leaves out the hyperfine field of that order, which would split it.", "The remaining notes are on the crystal's structure and ground state.", "The magnetic order is undecided, since most of the net moment is that of Co spins, alone or in chains or layers, on which the other spins' couplings largely cancel, and no order was obtained that differs only in that these alternate."]}, "run_times": {"this_property": ["r²SCAN single point with electric field gradients, 2 runs (9 atoms, spin-polarised): 1.7 min (2,100 k-points) and 3.3 min (4,032 k-points) on 16 vCPUs (AMD EPYC).", "r²SCAN single point (9 atoms, 833 k-points, spin-polarised): 60 s on 16 vCPUs (AMD EPYC).", "Together these used 97 vCPU-minutes."]}}